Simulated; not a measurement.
{"formula": "Mg2SnSiN4", "space_group": "I-42m", "property": "band gap under pressure", "method": {"name": "r²SCAN, from cells of slightly less and more volume with the shape and atoms relaxed, at 0 K", "program": "dft", "known_error": "In our tests of r²SCAN on nine mostly stiff crystals without moments, the gap's dE/d ln V was on average 1.0 eV from the measured one and its dE/dP 7 meV per GPa, though a soft crystal's error per GPa can be many times that."}, "notes": ["The slopes leave out spin–orbit coupling, which can change them.", "The remaining notes are on the crystal's structure and ground state.", "The gap in r²SCAN is typically 20 to 30% too narrow, by our tests."], "values": {"gap_slope_with_pressure_meV_per_GPa": 39.2, "gap_slope_with_log_volume_eV": -6.43, "least_direct_gap_slope_with_log_volume_eV": -6.85, "hydrostatic_bulk_modulus_GPa": 164}, "structure": {"cell": {"a": 4.511, "c": 9.482}, "sites": [["Mg", "4d", 0, 0.5, 0.25], ["Sn", "2a", 0, 0, 0], ["Si", "2b", 0, 0, 0.5], ["N", "8i", 0.2196, 0.2196, 0.3866]], "relaxed_in": "r²SCAN", "starting_structure": "a calculated one from the Alexandria database"}, "ground_state": {"method": "r²SCAN", "program": "dft", "energy_above_hull_meV_per_atom": 74, "band_gap_eV": 1.82, "band_gap_with_spin_orbit_eV": 1.82, "magnetic_order": "none"}, "notes_on_the_results": {"notes": ["With 2% less and more volume (steps of 0.02 in ln V), and the shape and atoms relaxed, the pressure changes by +3.42 and −3.15 GPa, which is a bulk modulus of 164 GPa. Each 1% of volume changes a by 0.32% and c by 0.35%.", "The r²SCAN gap changes by +129 meV when squeezed and by −128 meV when stretched, so dE/d ln V is −6.43 eV and dE/dP is 39.2 meV per GPa.", "The least direct gap changes by +138 meV when squeezed and by −136 meV when stretched, so its dE/d ln V is −6.85 eV and its dE/dP is 41.7 meV per GPa."]}, "run_times": {"this_property": ["r²SCAN relaxation in a fixed cell, 5 runs (8 atoms, 400 k-points): from 9 s (1 step) to 19 s (4 steps) on 4 vCPUs (AMD EPYC), summing to 64 s.", "r²SCAN single point with band energies, 3 runs (8 atoms, 5×5×5 k-mesh, bands at 39 k-points): 8 s each on 4 vCPUs (AMD EPYC), summing to 24 s.", "Together these used 5.9 vCPU-minutes."]}}